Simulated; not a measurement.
{"formula": "La3SbPN", "space_group": "P2_1/m", "property": "band gap", "method": {"name": "HSE06, without phonons or spin–orbit coupling, but for the values that name the coupling", "program": "dft", "known_error": "In our tests on 27 semiconductors to which it gave under 1 eV, HSE06 missed the measured gap by 0.2 eV on average."}, "notes": ["HSE06's band edges were sought on its k-mesh, at points where the ground state's bands lie at or near their edges, and where its own levels pointed to a narrower gap. So a place that symmetry doesn't fix is usually taken from those bands, and is only rough.", "The change that spin–orbit coupling makes to the gap is from HSE06 made self-consistent with it.", "Coordinates of k are in the reciprocal axes of the conventional cell."], "caution": "Some of these results are doubtful; see the notes after them.", "structure": {"cell": {"a": 8.944, "b": 4.352, "c": 9.566, "beta": 103.56}, "sites": [["La", "2e", 0.0646, 0.25, 0.3372], ["La", "2e", 0.334, 0.25, 0.9772], ["La", "2e", 0.6023, 0.25, 0.3409], ["Sb", "2e", 0.6945, 0.25, 0.7307], ["P", "2e", 0.1582, 0.25, 0.644], ["N", "2e", 0.5893, 0.25, 0.1045]], "relaxed_in": "r²SCAN+rVV10", "starting_structure": "a calculated one from the Alexandria database"}, "values": {"band_gap_eV": 0.09, "gap_type": "indirect", "valence_top_at": "Γ", "conduction_bottom_at": "zone-boundary point k = (0, 0, 0.5)", "least_direct_gap_eV": 0.15, "least_direct_gap_at": "near k = (0, 0, 0.25)", "band_gap_with_spin_orbit_eV": 0.07, "least_direct_gap_with_spin_orbit_eV": 0.1}, "ground_state": {"method": "r²SCAN+rVV10", "program": "dft", "energy_above_hull_meV_per_atom": 108, "band_gap_eV": 0.0, "band_gap_with_spin_orbit_eV": 0.0, "magnetic_order": "none"}, "notes_on_the_results": {"notes": ["In so narrow a gap the coupling may have inverted the bands, which this calculation doesn't check.", "The remaining notes are on the crystal's structure and ground state.", "The ground state's bands, in r²SCAN+rVV10, touch or overlap only slightly, and that functional can close a real gap."]}, "run_times": {"this_property": ["HSE06 single point with band energies, 28 runs (12 atoms): from 16 s (12 k-points, bands at 11 k-points) to 56 s (48 k-points, bands at 11 k-points) on 16 vCPUs (AMD EPYC), summing to 15 min.", "HSE06+SOC single point with band energies, 6 runs (12 atoms, 30 k-points): from 86 s (bands at 1 k-point) to 2.6 min (bands at 14 k-points) on 32 vCPUs (AMD EPYC), summing to 13 min.", "Together these used 11 vCPU-hours."]}}